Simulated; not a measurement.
{"material": "amorphous Ge₂₁As₁₈Te₄₇Se₁₄", "family": "selector and phase-change alloys", "design": {"base": "Te", "second": "Se", "second_percent": 14, "third": "Ge", "third_percent": 21, "fourth": "As", "fourth_percent": 18}, "nominal_atomic_percent": {"As": 18.0, "Ge": 21.0, "Se": 14.0, "Te": 47.0}, "method": "A learned potential (a NEP) cooled 6 melts of about 100 atoms (starting temperature 1200 K) at 0.7 K/ps, under 0.3 GPa, and another, PET-MAD, annealed them. r²SCAN+rVV10 then relaxed each glass's atoms and volume at 0 K. The melts were cooled under a load, which was chosen to bring six trial glasses near their measured densities. So fast a quench leaves more disorder than a real glass has, and the composition may really crystallise or unmix. The cells were relaxed in r²SCAN+rVV10 at one k-point, without spin, first by VASP and then more tightly by our DFT code, which moved a cell's atoms by up to 0.15 Å. The density, the neighbours, the spectrum and HSE06's levels are our DFT code's, of the cells as it left them. The moduli, the formation energy and any dielectric constant are VASP's, of the cells as VASP had left them. A cell counts as relaxed if no force is over 0.15 eV/Å. A learned potential proposes how the ions follow a strain or a field, and directions in which it slides are pinned. That can leave one cell's modulus a fifth too high. The moduli are Voigt's averages, an upper bound. Neighbours are counted within 0.4 Å of the sum of their covalent radii but not across four-membered rings, and their means are over the atoms. The mean bond length averages each kind of bond's median. The formation energy is from the elements' crystals and molecules, whose runs had their own cutoff and k-meshes, with no correction. The electrons' responses are plain r²SCAN's. The spectrum is our DFT code's, of independent electrons on a 2×2×2 mesh, with the empty bands raised by HSE06's shift. Tauc's line is fitted where α is 100,000 to 400,000 per cm. The index is at 1550 nm, from that spectrum alone. The index leaves out the defects' absorption, below the Tauc gap or under 0.25 eV in r²SCAN. From that cut up to the foot of the range of Tauc's fit, or to 0.2 eV above the cut if that is higher, ε₂ is capped by a curve of Tauc's form, (1 − cut/E)², which is scaled to meet the spectrum there, so that ε₂ falls to zero with no step. That shape is a choice. The index's standard error holds the cut and the cap still. A nearly gapless cell's index can be a fifth from the others'. In plain r²SCAN the mean gap of the cells is 0.49 eV at Γ, but 0.35 eV on the spectrum's mesh, so a gap at Γ can overstate a cell's band gap.", "check_against_measurements": {"summary": "Against measurements on chalcogenide films and glasses, this method's mean error, and its root-mean-square error in a change, were: density 3% low and 4% (32 cases, and 1 with no value); Young's modulus 14% low and 20% (32 cases); index 7% high and 11% (18 cases); dielectric constant κ 4% high and 24% (8 cases, and 2 with no value); Tauc gap 22% low and 29% (27 cases). Over amorphous materials of all sorts, they were 1% high and 2% for 50 bond lengths, and 1% high and 13% for 53 coordination numbers. Between like materials the Tauc gap did no better than predicting no change. There were too few cases to judge dielectric constant κ. No formation energy or thermal conductivity was compared. The check didn't have the cap on the spectrum, or our DFT code's relaxation, spectra and levels, so the errors with those are untested.", "properties": {"density": {"bar": "met", "least_change_taken_as_resolved": "10%"}, "Young's modulus": {"bar": "missed, with an error in a change of 20%, against a bar of 13% and 44% for predicting no change", "least_change_taken_as_resolved": "22%"}, "refractive index": {"bar": "missed, with an error in a change of 11%, against a bar of 3.5% and 22% for predicting no change", "least_change_taken_as_resolved": "13%"}, "mean bond length": {"bar": "missed, with an error in a change of 2.7% among films, against a bar of 2% and 22% for predicting no change", "least_change_taken_as_resolved": "4%"}, "mean coordination number": {"bar": "missed, with an error in a change of 13% (15% among films), against a bar of 10% and 69% for predicting no change", "least_change_taken_as_resolved": "17%"}}, "failed": {"Tauc gap, between like materials": "an error in a change of 29%, against a bar of 9% and 24% for predicting no change"}}, "density_g_per_cm3": {"mean": 5.123, "standard_error": 0.033, "cells": 6}, "youngs_modulus_gpa": null, "refractive_index": {"mean": 3.758, "standard_error": 0.05, "cells": 6}, "tauc_gap_ev": {"mean": 0.784, "standard_error": 0.021, "cells": 6}, "mean_coordination": {"mean": 2.617, "standard_error": 0.014, "cells": 6}, "mean_bond_length_angstrom": {"mean": 2.579, "standard_error": 0.003, "cells": 6}, "formation_energy_ev_per_atom": {"mean": 0.021, "standard_error": 0.002, "cells": 6}, "reuss_lower_bound_on_youngs_modulus_gpa": null, "neighbours": {"As": {"As": {"number": 0.611, "median_distance_angstrom": 2.487}, "Ge": {"number": 0.546, "median_distance_angstrom": 2.485}, "Se": {"number": 0.287, "median_distance_angstrom": 2.425}, "Te": {"number": 1.593, "median_distance_angstrom": 2.643}}, "Ge": {"As": {"number": 0.468, "median_distance_angstrom": 2.485}, "Ge": {"number": 0.159, "median_distance_angstrom": 2.483}, "Se": {"number": 1.079, "median_distance_angstrom": 2.393}, "Te": {"number": 2.127, "median_distance_angstrom": 2.624}}, "Se": {"As": {"number": 0.369, "median_distance_angstrom": 2.425}, "Ge": {"number": 1.619, "median_distance_angstrom": 2.393}, "Te": {"number": 0.036, "median_distance_angstrom": 2.577}}, "Te": {"As": {"number": 0.61, "median_distance_angstrom": 2.643}, "Ge": {"number": 0.95, "median_distance_angstrom": 2.624}, "Te": {"number": 0.518, "median_distance_angstrom": 2.799}}}, "spectrum": {"note": "Near and below the gap it includes the defect states that so fast a quench leaves. There one cell's transition can dominate, and so coarse a mesh can exaggerate it.", "photon_energy_ev": [0.3, 0.8, 1.3, 1.8, 2.3, 2.8, 3.3, 3.8], "epsilon_2": [0.0, 1.175, 4.765, 8.778, 11.542, 12.332, 11.816, 11.328]}, "each_cells_hse06_gap_between_levels_at_gamma_ev": [0.651, 0.935, 0.492, 0.806, 0.787, 0.929], "hse06_shift_of_the_spectrum_ev": 0.349, "each_cells_refractive_index": [3.63, 3.611, 3.715, 3.87, 3.816, 3.894], "notes_on_the_results": {"why_null": "Values of youngs_modulus_gpa and reuss_lower_bound_on_youngs_modulus_gpa that aren't known to be sound are left out.", "remarks": ["Cell 1 gave no response to a field. As VASP had left it, its gap in r²SCAN is under 0.25 eV on the spectrum's finer mesh, which is too narrow for a finite field, and its response is left out.", "Cell 3 gave no response to a field. As VASP had left it, its gap in r²SCAN is under 0.25 eV, which is too narrow for a finite field.", "Cell 4 gave no response to a field. As VASP had left it, its ε∞ was very uneven or far too large, as a level in the gap can make it, and is left out.", "HSE06's highest filled and lowest empty levels at Γ may be a defect's.", "HSE06's shift is how much further apart it puts the six levels on each side of the gap, on average, than r²SCAN does.", "Tauc's line is fitted to the cells' mean r²SCAN spectrum of independent electrons, raised by HSE06's shift, where α is 100,000 to 400,000 cm⁻¹.", "The cells that have a spectrum have a mean density of 5.123 g/cm³.", "These cells' mean spectrum absorbs at the index's wavelength (α is about 10,000 cm⁻¹, before any cap), so that figure is the real part.", "The index depends on the place and the shape of its cut. With a linear ramp from 0.2 eV below the cut to 0.2 eV above it, in place of the cap, it would be 3.805."]}, "run_times": ["melt and quench on a learned NEP in LAMMPS, and an anneal on PET-MAD-S 1.6, 6 runs (100 atoms): 929 to 1,075 s each on 4 vCPUs (AMD EPYC).", "r²SCAN+rVV10 relaxation in our DFT code, 6 runs (100 atoms): 156 to 265 s each on 8 vCPUs (AMD EPYC, Intel Xeon).", "r²SCAN optical spectrum and HSE06 levels in our DFT code, 6 runs (100 atoms): 131 to 293 s each on 16 vCPUs (AMD EPYC, Intel Xeon)."]}